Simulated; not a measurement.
{"formula": "La4PdC", "space_group": "C2/c", "property": "electric field gradients and quadrupole couplings", "method": {"name": "r²SCAN", "program": "our DFT code", "known_error": "These runs use our DFT code's usual PAW data, as the ground state did."}, "notes": ["The gradients are for atoms at rest. Vzz is the tensor's principal value of largest size. A coupling is the size of eQVzz/h, for the isotope's tabulated quadrupole moment Q (Stone, IAEA, INDC(NDS)-0833, 2021). A site's number counts its element's sites in the structure's order.", "The gradients are those of the magnetic state, whose order, uneven filling of the orbitals or slight distortion can give a site a gradient or an asymmetry that the structure's symmetry forbids. Where it makes a site's atoms differ, the largest is given. An NQR line leaves out the hyperfine field of that order, which would split it."], "caution": "Some of these results are doubtful; see the notes after them.", "structure": {"cell": {"a": 8.198, "b": 14.821, "c": 6.701, "beta": 121.54}, "sites": [["La", "8f", 0.1582, 0.1975, 0.1697], ["La", "8f", 0.2361, 0.0466, 0.7086], ["Pd", "4e", 0, 0.6101, 0.25], ["C", "4e", 0, 0.0648, 0.25]], "relaxed_in": "r²SCAN", "starting_structure": "a calculated one from the Alexandria database"}, "values": {"sites": {"La1": {"Vzz_1e21_V_per_m2": 13.4, "asymmetry": 0.84, "Vzz_axis": "at 77° to its shortest bond (to C)", "isotope": "139La", "quadrupole_coupling_size_MHz": 66.5, "highest_NQR_line_MHz": 13.2}, "La2": {"Vzz_1e21_V_per_m2": 17.9, "asymmetry": 0.76, "Vzz_axis": "at 89° to its shortest bond (to C)", "isotope": "139La", "quadrupole_coupling_size_MHz": 88.9, "highest_NQR_line_MHz": 17.9}, "Pd": {"Vzz_1e21_V_per_m2": -12.0, "asymmetry": 0.81, "isotope": "105Pd", "quadrupole_coupling_size_MHz": 192, "highest_NQR_line_MHz": 52.3}, "C": {"Vzz_1e21_V_per_m2": -0.29, "asymmetry": 0.07}}}, "ground_state": {"method": "r²SCAN", "program": "our DFT code", "energy_above_hull_meV_per_atom": 91, "magnetic_order": "ferromagnetic", "kind_of_order_is_decided_in_this_method": false}, "notes_on_the_results": {"notes": ["The gradient at Pd is what is left of large parts that cancel. In our repeats of gradients over 0.3 × 10²¹ V/m² that passed our other checks, our DFT code's and VASP's sizes differed by over a quarter at 3 of 36 sites of Pd.", "At Pd and C, a coarser mesh of k-points may change the gradient by up to a quarter, or by 0.04 × 10²¹ V/m² where it is small.", "Where the asymmetry is near 1, Vzz's sign and axis say little.", "The remaining notes are on the crystal's structure and ground state.", "DFT often gives a metal weak moments that the real one lacks, so this one's may not be real."]}, "run_times": {"this_property": ["Our DFT code, r²SCAN single point with electric field gradients (12 atoms, 576 k-points, spin-polarised): 7.6 min on 16 vCPUs (Intel Xeon).", "Our DFT code, r²SCAN single point with electric field gradients on a coarser k-mesh as a check (12 atoms, 288 k-points, spin-polarised): 3.7 min on 16 vCPUs (Intel Xeon).", "Together these used 3.0 vCPU-hours."]}}